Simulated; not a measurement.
{"property": "core-level binding energies and their shifts (XPS)", "surface": "Si(100)-(2×1), with one H on each dimer atom", "species": "EtCOOH (propionic acid), after a reaction on the surface. 1 of its O is bonded to 1 Si of the surface; 1 of its C is bonded to 1 Si of the surface. It has gone into one of the slab's bonds. Within the slab 1 Si–Si bond opened.", "structure_from": "r²SCAN+rVV10 in our DFT code relaxed it, after a search with a learned potential. That search was for the whole adsorbate and met this product on the way, so other products may lie lower, and the barrier to it wasn't calculated. In that functional it lies at -0.67 eV from the clean slab and the free adsorbate.", "series": ["Core levels of the products of the adsorption of the carboxylic acids, RCOOH, on Si(100)-(2×1), with one H on each dimer atom, changing the group R", "Core levels of the products of the adsorption of ethyl compounds, EtX, on Si(100)-(2×1), with one H on each dimer atom, changing the head group X", "Core levels of the products of the adsorption of EtCOOH on H-ended (100) faces, changing the semiconductor", "Core levels of the products of the adsorption of EtCOOH on the metals, nitrides and oxides that meet in selective deposition, changing the surface", "Core levels of the products of the adsorption of EtCOOH on Si(100), changing how the surface is ended"], "slab": "The slab was cut from the bulk crystal, with 7 atomic layers and an H-capped back. The lowest 2 layers and their H are held. Here its cell has 56 Si, 30 H, 3 C and 2 O in all, on 1.18 nm², which makes 0.85 of the added species per nm². This is the flat monohydride, whereas a wafer that was last cleaned in HF is rougher and richer in H.", "definition": "A binding energy is the energy that takes one electron out of that atom's core shell, with the other electrons relaxed and the nuclei held, as in the main line of an X-ray photoelectron spectrum (XPS). It counts from the clean face's vacuum level, with the substrate's own lines held where they are on the clean face, as spectra are aligned in practice. A measured spectrum counts from the sample's Fermi level, and so lies several eV lower, so it's the distances between the lines here, the substrate's included, that compare with one. A shift is this line less the other, so that a positive one is a higher binding energy. Its initial-state part is the change in the depth of the shell's Kohn–Sham level without a hole, and its final-state part is the rest, which is negative where the hole is better screened. Satellites, multiplets and vibrations are left out.", "method": "Plane-wave PAW DFT in VASP 6.6.1, in r²SCAN, HSE06 and PBEsol, all on that one structure, with a cutoff of 450 eV, real-space projectors, Gaussian smearing of 0.05 eV, a shifted 2×2 mesh, and the Coulomb kernel cut off across the vacuum. The PAW files are Si_GW, H, C and O. Each energy is the difference of two self-consistent total energies, with and without the hole (ΔSCF). The hole is spherical and has no spin, and the rest of the core is frozen. The runs have no spin. The electron leaves the slab. Our own classical correction turns the thin slab, with a hole in every cell, into a thick solid with one hole. It treats the hole as a charge in a layered dielectric (after Komsa and Pasquarello, Phys. Rev. Lett. 110, 095505, 2013), whose permittivity is the slab's own answer to a field in r²SCAN. With a hole the bands' fillings are held, with few or no empty bands, so VASP's warnings of too few bands and of their order are expected. The energy is minimised until a step gains under 3 meV, or for at most 16 steps (twice, if those still gain over 30), in PBEsol from the ground state's orbitals, and then in each other functional from the last one's. That aims at the state which grows out of the ground state, though where the hole pulls an empty level down, electrons can drift into it. HSE06 took one point of that mesh, plus r²SCAN's change from there to the whole mesh. Charges are Bader's, from critic2, and count the hole's own. They're only a rough guide to a shift, since a hole makes its atom's basin swell, and the border between two atoms of one element moves easily. So a species' gain of Bader electrons overstates what the hole draws from the slab, most of all where its atom is bonded to the surface. A bond here is a distance within about 0.4 Å of the sum of two covalent radii.", "scale": "The calculation gives only differences, so each functional is made to match one measured line of each element, which no shift depends on: O 1s at 539.9 eV in H2O gas (as given by Ozaki et al., 2016); C 1s at 290.84 eV in CH4 gas (as given by Wang and Chong, 2025); Si 2p3/2 at 107.1 eV in SiH4 gas (our estimate from the 107.3 eV that Ozaki et al., 2016 give for Si 2p, which we take for the doublet's centre).", "known_errors": "Our lab check was on bare and ended faces of Si, Ge, diamond and SiC, small organic molecules on Si and Ge, and bare III–V faces. r²SCAN missed 31 measured shifts between two lines of one element in one sample by 0.12 eV on average, or 25% of their mean size (HSE06 by 0.12 eV and PBEsol by 0.14 eV), and by 0.6 at most, and had the right sign in 24 of the 25 of 0.2 eV or more. It missed 6 distances between lines of unlike elements by 0.17 eV on average, or 0.06% (HSE06 by 0.16 eV and PBEsol by 0.24 eV), and by 0.3 at most. In a change of those from one species or surface to another it missed by 0.23 eV, or 25% of the changes' mean size. That met our own marks. On the molecules by which we chose the PAW files, r²SCAN's shifts differed on average from those of all-electron PySCF, whose whole core relaxes, by 0.03 eV for O (2%; 8 molecules; 0.05 eV in the final-state part alone), 0.05 eV for C (1%; 10 molecules; 0.03 eV in the final-state part alone) and 0.18 eV for Si (7%; 6 molecules; 0.11 eV in the final-state part alone). In tests on a few insulators and semiconductors, a line moved by 0.03 eV on average and 0.16 at most with the holes twice as far apart, at the same coverage (21 holes, in PBEsol); by 0.03 eV on average and 0.10 at most with a thicker slab (9 holes, in PBEsol); by 0.01 eV on average and 0.08 at most with a finer k-mesh (15 holes, in PBEsol); by 0.03 eV on average and 0.13 at most with a cutoff of 600 eV and exact projectors (9 holes, in r²SCAN). No shift of a surface species from a free molecule was checked against measurements, and such a one also has the error of the face's vacuum level. The lines are for this coverage, and include the field of the species in the other cells. In three PBEsol tests outside metals, a quarter of the coverage moved a line by 0.14 to 0.37 eV, or 14 to 27% of the species' change to the vacuum level. A line also depends on its structure: bonds 0.02 Å shorter moved one molecule's Hf 4f by 0.22 eV.", "substrate": {"about": "Its own lines are of a hole on one atom near the clean slab's middle, which is only 4 Å under its outermost atoms, moved by their initial-state shifts to the mean of that element's atoms there.", "binding_energy_eV": {"Si 2p3/2": {"r²SCAN": 103.85, "HSE06": 103.91, "PBEsol": 103.99}}, "standard_deviation_of_those_atoms'_levels_in_r²SCAN_eV": {"Si": 0.17}, "electronic_permittivity_in_the_slab's_middle_in_r²SCAN": 11.2, "change_of_the_vacuum_level_from_the_clean_face's_in_r²SCAN_eV": -0.47}, "lines": [{"line": "O 1s", "atom": "O1", "which_is": "O in C3H6O2, bonded to C, and to Si of the surface", "atoms_like_it_with_itself": 1, "bond_lengths_ang": {"C": [1.41], "surface Si": [1.66]}, "height_over_the_clean_face's_outermost_heavy_atom_ang": 1.2, "binding_energy_eV": {"r²SCAN": 536.37, "HSE06": 536.3, "PBEsol": 536.43}, "shifts": [{"from": "free EtCOOH's O bonded to C", "eV": {"HSE06": -1.76}, "initial-state_part_in_r²SCAN_eV": 0.83, "final-state_part_in_r²SCAN_eV": -2.52}], "in_r²SCAN": {"bader_charge_without_and_with_the_hole_e": [-1.41, -0.82], "species'_gain_of_bader_electrons_with_the_hole": 0.3, "correction_for_the_hole's_images_already_included_eV": 2.61}}, {"line": "C 1s", "atom": "C2", "which_is": "C in C3H6O2, bonded to 2 O and C, and to Si of the surface", "atoms_like_it_with_itself": 1, "bond_lengths_ang": {"O": [1.41, 1.42], "C": [1.53], "surface Si": [1.95]}, "height_over_the_clean_face's_outermost_heavy_atom_ang": 1.5, "binding_energy_eV": {"r²SCAN": 291.83, "HSE06": 291.92, "PBEsol": 291.86}, "shifts": [{"from": "free EtCOOH's C bonded to 2 O and C", "eV": {"r²SCAN": -3.14, "HSE06": -3.28, "PBEsol": -3.02}, "initial-state_part_in_r²SCAN_eV": -0.19, "final-state_part_in_r²SCAN_eV": -2.95}], "in_r²SCAN": {"bader_charge_without_and_with_the_hole_e": [0.48, -0.24], "species'_gain_of_bader_electrons_with_the_hole": 0.35, "correction_for_the_hole's_images_already_included_eV": 2.7}}, {"line": "O 1s", "atom": "O3", "which_is": "O in C3H6O2, bonded to H and C", "atoms_like_it_with_itself": 1, "bond_lengths_ang": {"H": [0.97], "C": [1.42]}, "height_over_the_clean_face's_outermost_heavy_atom_ang": 1.8, "binding_energy_eV": {"r²SCAN": 537.54, "HSE06": 537.5, "PBEsol": 537.54}, "shifts": [{"from": "free EtCOOH's O bonded to H and C", "eV": {"r²SCAN": -2.47, "HSE06": -2.52, "PBEsol": -2.47}, "initial-state_part_in_r²SCAN_eV": -0.32, "final-state_part_in_r²SCAN_eV": -2.15}], "in_r²SCAN": {"bader_charge_without_and_with_the_hole_e": [-1.19, -0.72], "species'_gain_of_bader_electrons_with_the_hole": 0.23, "correction_for_the_hole's_images_already_included_eV": 2.76}}, {"line": "C 1s", "atom": "C4", "which_is": "C in C3H6O2, bonded to 2 H and 2 C", "atoms_like_it_with_itself": 1, "bond_lengths_ang": {"H": [1.09, 1.09], "C": [1.53, 1.53]}, "height_over_the_clean_face's_outermost_heavy_atom_ang": 2.8, "binding_energy_eV": {"r²SCAN": 289.71, "HSE06": 289.72, "PBEsol": 289.74}, "shifts": [{"from": "free EtCOOH's C bonded to 2 H and 2 C", "eV": {"r²SCAN": -1.72, "HSE06": -1.76, "PBEsol": -1.72}, "initial-state_part_in_r²SCAN_eV": 0.04, "final-state_part_in_r²SCAN_eV": -1.76}], "in_r²SCAN": {"bader_charge_without_and_with_the_hole_e": [0.08, -1.08], "species'_gain_of_bader_electrons_with_the_hole": 0.21, "correction_for_the_hole's_images_already_included_eV": 2.99}}, {"line": "C 1s", "atom": "C5", "which_is": "C in C3H6O2, bonded to 3 H and C", "atoms_like_it_with_itself": 1, "bond_lengths_ang": {"H": [1.09, 1.09, 1.09], "C": [1.53]}, "height_over_the_clean_face's_outermost_heavy_atom_ang": 4.0, "binding_energy_eV": {"r²SCAN": 289.98, "HSE06": 289.96, "PBEsol": 289.97}, "shifts": [{"from": "free EtCOOH's C bonded to 3 H and C", "eV": {"r²SCAN": -0.96, "HSE06": -0.99, "PBEsol": -0.98}, "initial-state_part_in_r²SCAN_eV": 0.47, "final-state_part_in_r²SCAN_eV": -1.43}], "in_r²SCAN": {"bader_charge_without_and_with_the_hole_e": [0.01, -1.11], "species'_gain_of_bader_electrons_with_the_hole": 0.17, "correction_for_the_hole's_images_already_included_eV": 3.25}}, {"line": "Si 2p3/2", "atom": "Si6", "which_is": "surface Si bonded to H and 2 Si, and to C of the species", "atoms_like_it_with_itself": 1, "bond_lengths_ang": {"H": [1.5], "Si": [2.34, 2.36], "species C": [1.95]}, "height_over_the_clean_face's_outermost_heavy_atom_ang": 0.1, "binding_energy_eV": {"r²SCAN": 104.3, "HSE06": 104.35, "PBEsol": 104.35}, "shifts": [{"from": "the substrate's own line", "eV": {"r²SCAN": 0.45, "HSE06": 0.44, "PBEsol": 0.36}, "initial-state_part_in_r²SCAN_eV": -0.01, "final-state_part_in_r²SCAN_eV": 0.46}], "in_r²SCAN": {"bader_charge_without_and_with_the_hole_e": [1.29, -0.07], "correction_for_the_hole's_images_already_included_eV": 2.46}}, {"line": "Si 2p3/2", "atom": "Si7", "which_is": "surface Si bonded to H and 2 Si, and to O of the species", "atoms_like_it_with_itself": 1, "bond_lengths_ang": {"H": [1.49], "Si": [2.33, 2.37], "species O": [1.66]}, "height_over_the_clean_face's_outermost_heavy_atom_ang": 0.1, "binding_energy_eV": {"r²SCAN": 105.0, "HSE06": 105.04, "PBEsol": 104.99}, "shifts": [{"from": "the substrate's own line", "eV": {"r²SCAN": 1.15, "HSE06": 1.13, "PBEsol": 1.0}, "initial-state_part_in_r²SCAN_eV": 0.52, "final-state_part_in_r²SCAN_eV": 0.63}], "in_r²SCAN": {"bader_charge_without_and_with_the_hole_e": [1.46, 0.47], "correction_for_the_hole's_images_already_included_eV": 2.43}}], "agreement_of_the_functionals": {"shifts_whose_sign_they_agree_on": 7, "shifts_whose_sign_they_disagree_on": 0, "their_mean_span": "0.10 eV, or 6% of the shifts' mean size"}, "clean_face's_top_atoms'_binding_energies_in_r²SCAN_eV": ["Si bonded to H and 3 Si, 0.0 Å deep: 104.12", "Si bonded to 4 Si, 1.2 Å deep: 103.87"], "structure": {"about": "In Å, with z along the outward normal. The atoms with lines are numbered, and the rest of the species and the slab's nearest atoms follow.", "cell_ang": [[10.872, 0.0, 0.0], [0.0, 10.872, 0.0], [0.0, 0.0, 24.0]], "atoms": ["O1 0.00 0.00 0.00", "C2 -0.46 1.29 0.35", "O3 0.65 2.14 0.61", "C4 -1.34 1.11 1.59", "C5 -0.61 0.46 2.77", "Si6 -1.47 2.17 -1.07", "Si7 1.11 -0.60 -1.08", "H -1.29 0.32 3.60", "H -0.20 -0.51 2.49", "H 0.21 1.09 3.14", "H -2.19 0.49 1.31", "H -1.72 2.09 1.88", "H 1.07 1.83 1.43", "H 2.05 -1.44 -0.27", "H -2.41 3.10 -0.37", "Si -0.19 -1.95 -2.46", "Si -0.08 3.48 -2.42", "Si -2.79 0.73 -2.38", "Si 2.48 0.85 -2.36", "H -4.08 -0.76 0.22", "H 1.37 4.83 0.19", "H 3.80 2.31 0.23", "Si 1.72 4.39 -1.19", "Si -3.70 -1.10 -1.19", "Si 3.41 2.67 -1.17", "H -1.61 -3.18 0.19"]}, "run_times": ["the ground state of a slab in VASP, in PBEsol and then r²SCAN, with its answer to a field (91 atoms): 643 s on 16 vCPUs (AMD EPYC).", "the ground state of a slab in VASP, in PBEsol and then r²SCAN and then HSE06 (91 atoms): 755 s on 16 vCPUs (AMD EPYC).", "a core hole of a slab in VASP, in PBEsol and then r²SCAN, 7 runs (91 atoms): 180 to 353 s each on 16 vCPUs (AMD EPYC, Intel Xeon).", "a core hole of a slab in VASP, in PBEsol and then r²SCAN and then HSE06, 7 runs (91 atoms): 261 to 653 s each on 16 vCPUs (AMD EPYC, Intel Xeon)."]}